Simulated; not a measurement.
{"formula": "NaAg2UCl8", "space_group": "P-1", "property": "relaxed structure and formation energy", "method": {"name": "r²SCAN+U (U = 1 eV on uranium)", "program": "dft", "known_error": "On oxides and halides of Ce and uranium in our tests, it missed measured formation enthalpies by 0.04 eV per atom on average."}, "notes": ["A learned potential took the relaxation's first steps, and DFT finished it. No distortion of lower symmetry was looked for, except any that an order of spins or orbitals brings, so the crystal may be unstable against one.", "The values with spin–orbit coupling rest on a further run, with no atom moved and the spins started along c. All the others leave it out.", "The hull is built from a list of measured and predicted phases of these elements, in the same method. Most of those were relaxed by a learned potential and then loosely by DFT, which in a few left the potential's cell as it was.", "The energies of the metals with a U, and of O₂, F₂ and Cl₂, each have a shift that is fitted to measured formation enthalpies.", "A label such as Cl1 counts that element's sites, in the structure's order.", "The formation energy is relative to bcc Na, fcc Ag, uranium's fitted energy and Cl₂'s fitted energy.", "Our list of phases has no other structure of this formula, so none was compared.", "The moments on uranium are the spins alone, without the orbital moment, which opposes the spin and is usually as large or larger. The real moments on uranium, and their order, may be quite different, or they may vanish.", "Uranium has no stable isotope, so this crystal is radioactive.", "The formation energy isn't corrected for spin–orbit coupling.", "In our tests on UO₂, CeO₂ and CeF₃, the gap in r²SCAN+U was about 1 to 3 eV too narrow (against the measured gaps in Chen and Kaltsoyannis, J. Phys. Chem. C 126, 11426, 2022; Lukens et al., Chemical Science, 2023; and Itoh et al., Journal of Luminescence, 2009).", "With spin–orbit coupling a gap in r²SCAN+U is usually too narrow, so it needn't be nearer the real one than the gap without.", "r²SCAN+U can choose the wrong magnetic order, or give one to a crystal that really has none."], "caution": "Some of these results are doubtful; see the notes after them.", "values": {"formation_energy_eV_per_atom": -1.446, "energy_above_hull_meV_per_atom": 53, "band_gap_eV": 0.83, "gap_is_direct": false, "least_direct_gap_eV": 0.85, "density_g_per_cm3": 3.7, "volume_Å3_per_atom": 28.4, "magnetic_order": "ferromagnetic", "kind_of_order_is_decided_in_this_method": false, "net_moment_μB_per_formula_unit": 1.0, "band_gap_with_spin_orbit_eV": 0.71, "dimensions_of_bonding": 3, "is_polar": false, "nearest_neighbours_Å": {"Ag–Cl": 2.51, "U–Cl": 2.52, "Na–Cl": 2.66}, "neighbours": {"Na": "6 Cl (2 at 2.66, 2 at 2.97 and 2 at 2.98 Å) [NaCl₆ octahedron, uneven bonds, angles 73 to 107°]", "Ag": "4 Cl at 2.51 to 2.73 Å and 1 Ag at 3.17 Å [AgCl₄, with angles of 99 to 133°]", "U": "6 Cl (2 at 2.52, 2 at 2.55 and 2 at 2.58 Å) [UCl₆ octahedron]", "Cl1": "1 U at 2.58 Å, 1 Ag at 2.73 Å and 1 Na at 2.98 Å", "Cl2": "1 U at 2.52 Å and 1 Na at 2.97 Å", "Cl3": "1 U at 2.55 Å and 1 Ag at 2.57 Å", "Cl4": "2 Ag at 2.51 and 2.60 Å and 1 Na at 2.66 Å"}, "lowest_mixture_of_other_formulas": [{"formula": "AgUCl6", "space_group": "R-3", "share_of_atoms": 0.667, "formation_energy_eV_per_atom": -1.568, "structure_is_from": "our own calculations"}, {"formula": "AgCl", "space_group": "Fm-3m", "share_of_atoms": 0.167, "formation_energy_eV_per_atom": -0.63, "structure_is_from": "the Materials Project"}, {"formula": "NaCl", "space_group": "Fm-3m", "share_of_atoms": 0.167, "formation_energy_eV_per_atom": -2.086, "structure_is_from": "the Materials Project"}], "energy_above_that_mixture_meV_per_atom": 53}, "structure": {"cell": {"a": 6.504, "b": 6.617, "c": 8.41, "alpha": 105.45, "beta": 90.85, "gamma": 101.64}, "sites": [["Na", "1a", 0, 0, 0], ["Ag", "2i", 0.4798, 0.6607, 0.1737], ["U", "1b", 0, 0, 0.5], ["Cl", "2i", 0.0916, 0.751, 0.2306], ["Cl", "2i", 0.1298, 0.7858, 0.6713], ["Cl", "2i", 0.3656, 0.2385, 0.5262], ["Cl", "2i", 0.3848, 0.2442, 0.0802]], "relaxed_in": "r²SCAN+U (U = 1 eV on uranium)", "before_relaxation": {"source": "a calculated one from the Alexandria database", "space_group": "P-1", "cell": {"a": 6.636, "b": 6.989, "c": 8.59, "alpha": 104.9, "beta": 90.22, "gamma": 101.59}, "sites": [["Na", "1a", 0, 0, 0], ["Ag", "2i", 0.4688, 0.6352, 0.1725], ["U", "1b", 0, 0, 0.5], ["Cl", "2i", 0.1155, 0.7768, 0.2433], ["Cl", "2i", 0.1275, 0.8004, 0.6707], ["Cl", "2i", 0.35, 0.241, 0.5388], ["Cl", "2i", 0.373, 0.2459, 0.0666]]}}, "notes_on_the_results": {"notes": ["Another state ties with parallel spins, which are shown by convention.", "The lowest orders that were compared lie within 1 meV per magnetic atom of each other, so in this method the crystal would order only below about 10 K, if at all, unless other pairs of spins couple more strongly.", "Through its 6 Cl, Na shares edges with 2 U, and corners with 6 Ag. Through its 4 Cl, Ag shares an edge with 1 Ag, and corners with 3 Na and 2 U. Through its 6 Cl, U shares edges with 2 Na, and corners with 4 Ag.", "The magnetic order is undecided, since the lowest states are too close to rank with confidence.", "Occupations of the f shells' natural orbitals, out of 1 for each spin, with U = 1 eV on uranium: U, majority 1.00, 0.28, 0.26, 0.24, 0.08 × 2, 0.07 and minority 0.17, 0.16, 0.15, 0.08, 0.07 × 2, 0.00. These 5f orbitals are found without spin–orbit coupling, which would mix them, so the real states are combinations of them.", "The electrons with a U may settle in several states, and this is the lowest that a search found in this cell.", "The band gap is indirect, from the zone-boundary point k = (0.5, −0.5, 0.5) to the zone-boundary point k = (0, 0, 0.5). Both edges of the gap belong to the majority spin. The least direct gap within one spin lies at the zone-boundary point k = (0, 0, 0.5). Here k is in the reciprocal axes of the conventional cell."]}, "run_times": {"relaxation_and_ground_state": ["The learned potential PET-OMat, first guess at the structure, which DFT may not use (12 atoms): 9 s on 4 vCPUs (AMD EPYC).", "r²SCAN+U single point, 20 runs (spin-polarised): from 19 s (24 atoms, 36 k-points, light settings) to 2.5 min (12 atoms, 144 k-points) on 16 vCPUs, summing to 19 min.", "r²SCAN+U single point, 3 runs (12 atoms, light settings): from 36 s (18 k-points, spin-polarised) to 78 s (60 k-points) on 4 vCPUs (Intel Xeon), summing to 2.8 min.", "r²SCAN+U search for the lowest filling of the orbitals, 2 runs (12 atoms, spin-polarised, light settings): 31 s (12 k-points) and 2.8 min (8 k-points) on 4 vCPUs (Intel Xeon).", "r²SCAN+U relaxation, 2 runs (12 atoms, spin-polarised): 25 s (60 k-points, 2 steps) and 3.2 min (36 k-points, 10 steps) on 16 vCPUs.", "r²SCAN+U single point with band energies, 4 runs (12 atoms, spin-polarised): from 21 s (40 k-points, bands at 18 k-points) to 1.8 min (144 k-points, bands at 45 k-points) on 16 vCPUs, summing to 4.4 min.", "r²SCAN+U+SOC single point with band energies, 2 runs (12 atoms, 40 k-points): 3.0 min (bands at 18 k-points) and 15 min (with a search for the band edges over many further k-points) on 16 vCPUs (Intel Xeon).", "Together these used 12 vCPU-hours."]}}